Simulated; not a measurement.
{"subject": "A step of wet etching: the Si–Cl bond of Si(SiH₃)₃–Cl, attacked in water by HF₂⁻, with no further water molecules", "context": "The cluster is a free molecule that stands for one site of silicon after a halogen's etch, with no lattice to hold it. The etchant is met in buffered and dilute HF. Clusters and etchants are crossed systematically, so this needn't be a workable etch, and one step's rate isn't a film's etch rate.", "cluster_smiles": "[SiH3][Si:1]([SiH3])([SiH3])[Cl:2]", "etchant_smiles": "[F-:3].F", "numbered_atoms": "1 is the centre, 2 leaves it, and 3 or an atom like it attacks. Protons on N, O, S and halogens are free to move, so the names are of the starting forms.", "total_charge": -1, "method": {"search": "A learned potential (OrbMol-v2), with a correction for the solvent that we fitted to DFT, searched at random for the complexes, intermediates and saddles, with protons passing directly or by way of the other molecules. It kept only paths on which the named etchant breaks the named bond, though a water may bind the centre too, and which leave the cluster's other bonds whole. So an attack by another of the molecules, on another bond or on a capping group may be faster. Most of that search ran on a quicker network that we taught to copy the potential, which then refined the lowest. All structures are closed shells, so no path by way of radicals, or of the solid's own electrons and holes, was searched.", "structures_and_vibrations": "B3LYP-D4 in PySCF, in a C-PCM continuum of water with SMD's radii (but at least 2 Å for metals), then converged the lowest candidates, followed each saddle downhill to both its ends by relaxations in short steps, and gave the vibrations, by differences of its forces. Its basis is def2-SVP on H to F, and def2-TZVP on heavier atoms without the main groups' f functions, with diffuse functions on N, chalcogens and halogens. Every structure, vibration and energy here is from DFT or beyond. ", "energies": "Final energies are single points by PySCF, in the def2-TZVPD basis with density fitting, in SMD's continuum of water at 25 °C, with SMD18's radii for Br and I and at least 2 Å for each metal. Elements past Kr have def2's scalar-relativistic core potentials, and there is no other relativity, no spin–orbit coupling and no counterpoise correction. The second continuum is C-PCM, with 1.2 times the van der Waals radii (1.32 Å for H, and at least 2.4 Å for metals) and no surface tensions. The values in a vacuum are on the same structures. There most ions with two or more negative charges don't bind their last electrons, which only the basis holds in. CCSD(T) is a composite estimate of its basis limit in a vacuum, with ωB97M-V's solvation energy added: Hartree–Fock in quadruple zeta, MP2's correlation extrapolated from triple and quadruple zeta (both by PySCF), and Psi4's DLPNO-CCSD(T) less its local MP2 in triple zeta, with its normal cut-offs, but for a tight one on pairs and looser ones on triples. The bases are jun-cc-pV(n+d)Z for H, B to F and Al to Cl, cc-pwCVnZ for the d block, and aug-cc-pwCVnZ less its highest diffuse shell for the heavier p block, with core potentials from Cu on. The d block's outer cores and the heavier p block's d shells are correlated, and other cores are frozen. On 14 small reactions of ours, the local approximation was 0.014 eV (0.6% of their mean size) from canonical CCSD(T) on average, and at most 0.04 eV (3%), and bound every complex a little too weakly.", "charges_and_bond_orders": "Charges, Wiberg's bond orders (both in intrinsic atomic orbitals) and frontier levels are ωB97M-V's in SMD. Atoms are numbered by their lines in that point's own structure, and angles are in degrees.", "free_energies": "A free energy adds to each method's energy the zero-point and thermal terms of a rigid rotor and harmonic oscillator, with Grimme's free-rotor entropy for soft modes, at 1 mol/L. Each state is the lowest arrangement that was found for it, with no symmetry number or entropy of conformers, so values are for one bond. Changes of conformer and of hydrogen bonds, the moves of protons away from an intermediate's centre or within the reactants' and products' complexes, and a metal's uptake of water are all taken to be fast.", "barriers_and_rates": "The barrier is the largest rise in free energy along the path, from the separate reactants, their complex, or any intermediate that is reached before that rise's top. B3LYP-D4, with estimated thermal terms, judges which minima off the path are so reached. But where such a minimum seemed deep enough to raise the barrier, and its way in lay within about 30 kJ/mol of that top, ωB97M-V at 25 °C settles it for all methods. Every method's barrier is along the path that is lowest by ωB97M-V, which needn't be its own lowest. Rates are Eyring's, with no tunnelling or recrossing. The continuum is that of pure water at 25 °C at every temperature, which is a rough stand-in for a hot or concentrated bath, and its own entropy is counted in the energy. Bringing molecules together costs a gas's entropy here, so a barrier from the separate reactants probably grows too fast with temperature, by roughly 15 kJ/mol in 100 K, and these rates give no reliable activation energy."}, "known_errors": "These calculations missed their check against measurements, in every method. On 31 measured rates of molecules in water, ωB97M-V's barriers are 13 kJ/mol (17%) off on average, which is over a hundredfold in rate. It orders 49 of 53 clearly different pairs of molecules' rates rightly, but its differences are about as far off as the measured ones are large. Against 19 etch rates of Si, Ge and their compounds, each taken as one site's barrier, it's 27 kJ/mol (30%) off, and orders only 16 of 21 clear pairs rightly, so it doesn't predict selectivities. Its 22 activation energies are 30 kJ/mol (51%) too low on average. No molecule tested an oxidation, fluoride's attack on Si, or any bond of Si or Ge but Si–O, and nothing tested HfO₂, ZrO₂, a low-k film or any III–V compound but AlN. The continuum alone hydrates a small ion too weakly, so with few waters the separate reactants lie too high, by tens of kJ/mol where there are none, and the levels above them are too low. The barrier can still be much higher, with so little water to carry a proton or hydrate the group that leaves. In our own tests, three new searches in place of the one, with an earlier and less thorough way of following them up, moved 102 barriers by 4 kJ/mol (6%) on average, 13 of them by over 10, and by at most 26. Converging and vibrating the structures again in a triple-zeta basis on every atom moved 21 smaller cases' barriers by 1.2 kJ/mol (1.4%) on average, and by at most 4. The forces leave out the grid's response. Adding it, on a finer grid, moved 34 structures' free energies by 0.3 kJ/mol on average (0.4% of a typical barrier), and by at most 3.", "separate_reactants": {"about": "The zero of every level is the cluster alone at 1 mol/L, and the etchant together with its waters at 1 mol/L, each in the continuum.", "cluster": {"centre": "Si2", "centre's_charge": 0.22, "centre's_neighbours": [{"atoms": "Si2–Cl5", "group": "Cl, which leaves", "length_ang": 2.128, "bond_order": 0.82, "charge": -0.38, "hydrogen_bonds_accepted": 0}, {"atoms": "Si2–Si1", "group": "SiH₃", "length_ang": 2.348, "bond_order": 0.97, "charge": 0.42, "angle_from_the_leaving_atom": 107}, {"atoms": "Si2–Si3", "group": "SiH₃", "length_ang": 2.348, "bond_order": 0.97, "charge": 0.41, "angle_from_the_leaving_atom": 106}, {"atoms": "Si2–Si4", "group": "SiH₃", "length_ang": 2.348, "bond_order": 0.97, "charge": 0.42, "angle_from_the_leaving_atom": 107}], "highest_filled_eV": -9.617, "lowest_empty_eV": 0.582}, "etchant_with_its_waters": {"molecules": "HF₂⁻", "highest_filled_eV": -11.583}}, "mechanism": "associative: the centre takes a new group, and the bond breaks afterwards", "lowest_path_found": [{"point": "the reactants' complex", "molecules": "Si₄H₉Cl + HF₂⁻", "free_energy_at_25_C_kJ_per_mol": {"ωB97M-V": 24.2, "PBE0-D3(BJ)": 30.8, "r²SCAN-D4": 24.4, "LC-ωPBE-D3(BJ)": 30.6, "CCSD(T)": 28.0, "ωB97M-V in C-PCM": 25.5}, "energy_without_thermal_terms_by_ωB97M-V_kJ_per_mol": -12.5, "centre": "Si2", "centre's_charge": 0.24, "centre's_neighbours": [{"atoms": "Si2–Cl5", "group": "Cl, which leaves", "length_ang": 2.133, "bond_order": 0.82, "charge": -0.38, "hydrogen_bonds_accepted": 0}, {"atoms": "Si2–Si1", "group": "SiH₃", "length_ang": 2.348, "bond_order": 0.97, "charge": 0.4, "angle_from_the_leaving_atom": 105}, {"atoms": "Si2–Si3", "group": "SiH₃", "length_ang": 2.347, "bond_order": 0.97, "charge": 0.43, "angle_from_the_leaving_atom": 107}, {"atoms": "Si2–Si4", "group": "SiH₃", "length_ang": 2.347, "bond_order": 0.97, "charge": 0.43, "angle_from_the_leaving_atom": 107}], "imaginary_modes_counted_as_real_per_cm": ["4i"]}, {"point": "held point 1", "what": "No lower saddle was found for this part, in which Si2–F7 forms and H17 moves from F7 to F6. In its place this is the structure relaxed with Si2–F7 held apart, from which DFT falls to the bonded side when it's let go.", "force_left_on_that_bond_eV_per_ang": 0.04, "free_energy_at_25_C_kJ_per_mol": {"ωB97M-V": 21.2, "PBE0-D3(BJ)": 31.4, "r²SCAN-D4": 21.5, "LC-ωPBE-D3(BJ)": 30.0, "CCSD(T)": 27.2, "ωB97M-V in C-PCM": 23.6}, "energy_without_thermal_terms_by_ωB97M-V_kJ_per_mol": -23.6, "note": "By ωB97M-V, with the thermal terms, it lies under a neighbouring minimum, and so is no barrier from that side.", "centre": "Si2", "centre's_charge": 0.23, "centre's_neighbours": [{"atoms": "Si2–Cl5", "group": "Cl, which leaves", "length_ang": 2.148, "bond_order": 0.79, "charge": -0.4, "hydrogen_bonds_accepted": 0}, {"atoms": "Si2–Si1", "group": "SiH₃", "length_ang": 2.347, "bond_order": 0.97, "charge": 0.43, "angle_from_the_leaving_atom": 103}, {"atoms": "Si2–Si3", "group": "SiH₃", "length_ang": 2.347, "bond_order": 0.97, "charge": 0.43, "angle_from_the_leaving_atom": 103}, {"atoms": "Si2–Si4", "group": "SiH₃", "length_ang": 2.355, "bond_order": 0.97, "charge": 0.43, "angle_from_the_leaving_atom": 106}, {"atoms": "Si2–F7", "group": "FH", "length_ang": 3.279, "bond_order": 0, "charge": -0.67, "hydrogen_bonds_accepted": 0, "angle_from_the_leaving_atom": 169}]}, {"point": "intermediate 1", "what": "an adduct", "molecules": "Si₄H₉ClF⁻ + HF", "free_energy_at_25_C_kJ_per_mol": {"ωB97M-V": -22.4, "PBE0-D3(BJ)": -7.6, "r²SCAN-D4": -14.0, "LC-ωPBE-D3(BJ)": -4.6, "CCSD(T)": -19.2, "ωB97M-V in C-PCM": -28.8}, "energy_without_thermal_terms_by_ωB97M-V_kJ_per_mol": -70.5, "centre": "Si2", "centre's_charge": 0.44, "centre's_neighbours": [{"atoms": "Si2–Cl5", "group": "Cl, which leaves", "length_ang": 2.62, "bond_order": 0.3, "charge": -0.68, "hydrogen_bonds_accepted": 0}, {"atoms": "Si2–Si1", "group": "SiH₃", "length_ang": 2.338, "bond_order": 0.97, "charge": 0.4, "angle_from_the_leaving_atom": 82}, {"atoms": "Si2–Si3", "group": "SiH₃", "length_ang": 2.337, "bond_order": 0.97, "charge": 0.41, "angle_from_the_leaving_atom": 82}, {"atoms": "Si2–Si4", "group": "SiH₃", "length_ang": 2.338, "bond_order": 0.97, "charge": 0.4, "angle_from_the_leaving_atom": 82}, {"atoms": "Si2–F6", "group": "F", "length_ang": 1.771, "bond_order": 0.42, "charge": -0.59, "hydrogen_bonds_accepted": 1, "angle_from_the_leaving_atom": 180}]}, {"point": "held point 2", "what": "No clearly lower saddle was found for this part, in which Si2–Cl5 breaks. So B3LYP-D4 held that bond at a series of lengths, and relaxed each structure from its neighbour, starting from an arrangement that the learned potential had searched for. All of that scan lies under a minimum with the bond whole, in another arrangement, so this is that minimum, with the bond held. Any barrier between the two arrangements isn't counted.", "scan's_lengths_ang": [2.64, 2.73, 2.88], "scan's_B3LYP-D4_energies_above_a_minimum_with_the_bond_whole_kJ_per_mol": [-4.0, -7.6, -10.6], "free_energy_at_25_C_kJ_per_mol": {"ωB97M-V": -22.1, "PBE0-D3(BJ)": -7.3, "r²SCAN-D4": -13.6, "LC-ωPBE-D3(BJ)": -4.3, "CCSD(T)": -18.8, "ωB97M-V in C-PCM": -28.4}, "energy_without_thermal_terms_by_ωB97M-V_kJ_per_mol": -70.5, "centre": "Si2", "centre's_charge": 0.44, "centre's_neighbours": [{"atoms": "Si2–Cl5", "group": "Cl, which leaves", "length_ang": 2.62, "bond_order": 0.3, "charge": -0.68, "hydrogen_bonds_accepted": 0}, {"atoms": "Si2–Si1", "group": "SiH₃", "length_ang": 2.338, "bond_order": 0.97, "charge": 0.4, "angle_from_the_leaving_atom": 82}, {"atoms": "Si2–Si3", "group": "SiH₃", "length_ang": 2.337, "bond_order": 0.97, "charge": 0.41, "angle_from_the_leaving_atom": 82}, {"atoms": "Si2–Si4", "group": "SiH₃", "length_ang": 2.338, "bond_order": 0.97, "charge": 0.4, "angle_from_the_leaving_atom": 82}, {"atoms": "Si2–F6", "group": "F", "length_ang": 1.771, "bond_order": 0.42, "charge": -0.59, "hydrogen_bonds_accepted": 1, "angle_from_the_leaving_atom": 180}]}, {"point": "the products' complex", "molecules": "Si₄H₉F + Cl⁻ + HF", "free_energy_at_25_C_kJ_per_mol": {"ωB97M-V": -36.2, "PBE0-D3(BJ)": -22.2, "r²SCAN-D4": -30.2, "LC-ωPBE-D3(BJ)": -20.1, "CCSD(T)": -33.5, "ωB97M-V in C-PCM": -41.2}, "energy_without_thermal_terms_by_ωB97M-V_kJ_per_mol": -81.5, "centre": "Si2", "centre's_charge": 0.52, "centre's_neighbours": [{"atoms": "Si2–Cl5", "group": "Cl, which leaves", "length_ang": 2.994, "bond_order": 0.13, "charge": -0.65, "hydrogen_bonds_accepted": 1}, {"atoms": "Si2–Si1", "group": "SiH₃", "length_ang": 2.349, "bond_order": 0.97, "charge": 0.39}, {"atoms": "Si2–Si3", "group": "SiH₃", "length_ang": 2.348, "bond_order": 0.97, "charge": 0.38}, {"atoms": "Si2–Si4", "group": "SiH₃", "length_ang": 2.349, "bond_order": 0.97, "charge": 0.39}, {"atoms": "Si2–F6", "group": "F", "length_ang": 1.68, "bond_order": 0.53, "charge": -0.62, "hydrogen_bonds_accepted": 0}], "imaginary_modes_counted_as_real_per_cm": ["6i"]}], "barrier": {"at_25_C_kJ_per_mol": {"ωB97M-V": 24.2, "PBE0-D3(BJ)": 31.4, "r²SCAN-D4": 24.4, "LC-ωPBE-D3(BJ)": 30.6, "CCSD(T)": 28.0, "ωB97M-V in C-PCM": 25.5}, "range_over_the_methods_kJ_per_mol": 7.2, "that_range_as_percent_of_ωB97M-V's_barrier": 30, "by_ωB97M-V_it_runs": "from the separate reactants to the reactants' complex", "its_parts_by_ωB97M-V_kJ_per_mol": {"energy_in_a_vacuum": -79.4, "the_continuum": 66.9, "zero_point_energy": 4.1, "thermal_enthalpy": 3.4, "minus_T_times_entropy": 29.2}, "the_same_rise_by_the_structures'_B3LYP-D4_kJ_per_mol": 30.3}, "rates": [{"celsius": 25, "barrier_by_ωB97M-V_kJ_per_mol": 24.2, "log10_of_the_rate_per_second_with_1_mol_per_L_of_etchant": {"ωB97M-V": 8.6, "PBE0-D3(BJ)": 7.3, "r²SCAN-D4": 8.5, "LC-ωPBE-D3(BJ)": 7.4, "CCSD(T)": 7.9, "ωB97M-V in C-PCM": 8.3}}, {"celsius": 80, "barrier_by_ωB97M-V_kJ_per_mol": 30.1, "log10_of_the_rate_per_second_with_1_mol_per_L_of_etchant": {"ωB97M-V": 8.4, "PBE0-D3(BJ)": 7.1, "r²SCAN-D4": 8.4, "LC-ωPBE-D3(BJ)": 7.3, "CCSD(T)": 7.7, "ωB97M-V in C-PCM": 8.2}}], "net_reaction": {"about": "That bond's reaction with the neutral reagent, between separate molecules in the continuum with no explicit water, each at 1 mol/L but for water, which is pure. Against eight measured equilibria, ωB97M-V's net reactions are 28 kJ/mol (109%) too favourable for the four in which HF replaces a borate's OH, and 6 (47%) off on average for the rest. Against the NBS tables (Wagman et al., J. Phys. Chem. Ref. Data 11, Suppl. 2, 1982), ωB97M-V in SMD hydrates a lone HF 14 kJ/mol (43%) too weakly, and a water 4 kJ/mol (16%) too strongly, which by itself makes the side with HF too high.", "smiles": "F + [SiH3][Si]([SiH3])([SiH3])Cl >> Cl + F[Si]([SiH3])([SiH3])[SiH3]", "free_energy_at_25_C_kJ_per_mol": {"ωB97M-V": -9.4, "PBE0-D3(BJ)": -1.6, "r²SCAN-D4": -11.5, "LC-ωPBE-D3(BJ)": -6.6, "CCSD(T)": -6.7, "ωB97M-V in C-PCM": -12.8}, "energy_without_thermal_terms_by_ωB97M-V_kJ_per_mol": -3.2}, "starts_in_the_search": 11887, "doubts": ["Some of these results are doubtful; see the notes after them."], "series": ["Si–Cl, with H or SiH₃ on the centre, in which what changes is the number of SiH₃ groups on the centre", "Si(SiH₃)₃–Cl with each etchant"], "structures_ang": {"the separate cluster": ["Si 0.657 1.879 1.065", "Si -0.379 0.236 -0.254", "Si 1.070 -0.647 -1.876", "Si -1.388 -1.443 1.040", "Cl -1.948 1.209 -1.313", "H -0.328 2.460 2.014", "H 1.196 2.957 0.197", "H 1.770 1.257 1.828", "H 1.616 0.451 -2.715", "H 2.188 -1.349 -1.195", "H 0.336 -1.608 -2.739", "H -2.103 -2.399 0.157", "H -0.334 -2.166 1.799", "H -2.352 -0.836 1.992"], "the reactants' complex": ["Si 2.826 0.002 -0.743", "Si 0.750 -0.172 0.340", "Si -0.062 1.960 0.894", "Si -0.692 -1.573 -0.871", "Cl 1.182 -1.164 2.179", "F -4.461 -0.691 0.222", "F -2.434 0.151 0.852", "H 3.396 -1.348 -0.999", "H 3.784 0.777 0.089", "H 2.650 0.701 -2.045", "H 1.113 2.871 1.008", "H -0.757 1.964 2.202", "H -0.933 2.492 -0.182", "H -1.523 -2.414 0.021", "H 0.153 -2.489 -1.691", "H -1.531 -0.788 -1.808", "H -3.460 -0.279 0.529"], "held point 1": ["Si -0.178 0.740 -2.139", "Si -0.676 0.514 0.144", "Si 0.992 1.214 1.640", "Si -1.595 -1.584 0.692", "Cl -2.253 1.941 0.451", "F 2.393 -0.138 -0.707", "F 1.316 -2.072 -0.157", "H -1.458 1.052 -2.835", "H 0.368 -0.504 -2.732", "H 0.752 1.872 -2.375", "H 1.824 2.295 1.054", "H 1.849 0.098 2.104", "H 0.295 1.776 2.832", "H -3.010 -1.366 1.106", "H -1.602 -2.502 -0.473", "H -0.883 -2.214 1.831", "H 1.866 -1.121 -0.434"], "intermediate 1": ["Si 0.799 -1.775 1.144", "Si -0.138 -0.039 -0.110", "Si -2.020 -0.513 -1.412", "Si 1.288 1.672 -0.821", "Cl 1.056 -1.320 -2.058", "F -0.957 0.825 1.201", "F -0.102 1.850 3.298", "H 0.288 -3.097 0.695", "H 2.281 -1.776 1.035", "H 0.461 -1.639 2.593", "H -2.202 -1.979 -1.576", "H -3.264 0.020 -0.780", "H -1.909 0.107 -2.758", "H 2.713 1.267 -0.701", "H 1.017 2.043 -2.235", "H 1.107 2.905 0.003", "H -0.418 1.449 2.483"], "held point 2": ["Si 0.799 -1.775 1.144", "Si -0.138 -0.039 -0.110", "Si -2.020 -0.513 -1.412", "Si 1.288 1.672 -0.821", "Cl 1.056 -1.320 -2.058", "F -0.957 0.825 1.201", "F -0.102 1.850 3.298", "H 0.288 -3.097 0.695", "H 2.281 -1.776 1.035", "H 0.461 -1.639 2.593", "H -2.202 -1.979 -1.576", "H -3.264 0.020 -0.780", "H -1.909 0.107 -2.758", "H 2.713 1.267 -0.701", "H 1.017 2.043 -2.235", "H 1.107 2.905 0.003", "H -0.418 1.449 2.483"], "the products' complex": ["Si 1.612 -1.697 0.719", "Si 0.347 0.269 0.947", "Si -1.968 -0.042 0.715", "Si 1.198 2.125 -0.214", "Cl 0.060 -0.467 -1.942", "F 0.539 0.686 2.563", "F -2.547 -0.998 -2.996", "H 2.719 -1.541 -0.258", "H 2.229 -2.032 2.037", "H 0.771 -2.854 0.320", "H -2.559 0.907 -0.262", "H -2.630 0.203 2.031", "H -2.301 -1.429 0.303", "H 0.162 2.777 -1.055", "H 2.361 1.767 -1.066", "H 1.670 3.140 0.775", "H -1.664 -0.812 -2.616"]}, "notes_on_the_results": {"doubts": ["The highest point of the climb is the reactants' complex, and no saddle, so the barrier is only a rough one."]}, "run_times": ["search by a learned potential (OrbMol-v2) plus a model of solvation, 5 runs (3 to 17 atoms): 19 to 820 s each on 16 vCPUs (AMD EPYC, Intel Xeon).", "convergence of saddles, with the descents to their ends, by B3LYP-D4 in C-PCM water, in PySCF, 2 runs (17 atoms): 285 to 465 s each on 8 vCPUs (AMD EPYC).", "relaxation of the lowest candidates by B3LYP-D4 in C-PCM water, in PySCF, 3 runs (17 atoms): 44 to 327 s each on 8 vCPUs (AMD EPYC).", "vibrations by B3LYP-D4 in C-PCM water, in PySCF, 7 runs (14 to 17 atoms): 146 to 318 s each on 16 vCPUs (AMD EPYC, Intel Xeon).", "def2-TZVPD single points in PySCF, in four functionals in SMD water, and in ωB97M-V also in C-PCM and a vacuum, 10 runs (2 to 17 atoms): 9 to 320 s each on 4 vCPUs (AMD EPYC).", "relaxed scan of a bond by B3LYP-D4 in C-PCM water, in PySCF (17 atoms): 80 s on 8 vCPUs (Intel Xeon).", "relaxation of the lowest candidates by B3LYP-D4 in C-PCM water, in PySCF, 6 runs (2 to 14 atoms): 12 to 68 s each on 4 vCPUs (AMD EPYC).", "search by a learned potential (OrbMol-v2) plus a model of solvation, 3 runs (2 to 3 atoms): 9 to 16 s each on 4 vCPUs (AMD EPYC).", "vibrations by B3LYP-D4 in C-PCM water, in PySCF, 3 runs (2 to 3 atoms): 6 to 7 s each on 4 vCPUs (AMD EPYC)."]}